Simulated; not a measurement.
{"formula": "Ti2Ni2GaSb", "space_group": "I-42d", "property": "large polarons", "method": {"name": "r²SCAN, by Fröhlich's model and Feynman's solution of it, from the band masses, the Born charges and the vibrations at Γ", "program": "dft", "known_error": "In our tests on six simple semiconductors and halides, the electrons' coupling lay within 20% of the value that follows from measurements in five (listed by Devreese, arXiv:cond-mat/0004497) and was half of it in CuCl (whose measured phonon we took from memory), and holes, edges of d or f bands and compounds of Pb, Bi or Po weren't tested."}, "notes": ["Spin–orbit coupling is left out. Where an edge is made of the levels of Sb, other than s levels, it can change that carrier's mass severalfold, and the other values change with the mass.", "Masses are in electron masses, at the polar phonons' energy from each band edge, and α is the Fröhlich coupling. The model leaves out short-range forces, which can trap a carrier whatever its α.", "Here k is in the reciprocal vectors of the cell that is given.", "The remaining notes are on the crystal's structure and ground state.", "In an intermetallic compound, boride, carbide or silicide of a transition metal, the gap in r²SCAN can be too wide as well as too narrow."], "caution": "Some of these results are doubtful; see the notes after them.", "structure": {"cell": {"a": 5.783, "c": 11.537}, "sites": [["Ti", "8c", 0, 0, 0.2422], ["Ni", "8d", 0.2453, 0.25, 0.125], ["Ga", "4a", 0, 0, 0], ["Sb", "4b", 0, 0, 0.5]], "relaxed_in": "r²SCAN", "starting_structure": "a calculated one from the Open Quantum Materials Database"}, "values": {"electron_frohlich_coupling": null, "electron_polaron_binding_meV": null, "electron_polaron_mass_m_e": null, "hole_frohlich_coupling": 0.31, "hole_polaron_binding_meV": 11, "hole_polaron_mass_m_e": 1.5, "mean_longitudinal_polar_phonon_meV": 37}, "ground_state": {"method": "r²SCAN", "program": "dft", "energy_above_hull_meV_per_atom": 0, "magnetic_order": "none"}, "notes_on_the_results": {"notes": ["ε∞ is 21.51 and ε₀ is 28.5, and 1/ε∞ − 1/ε₀, as a mean over directions, is 0.0114. The longitudinal polar modes that screen most lie at about 36 meV.", "Electrons, at Γ: the conductivity mass is 0.90, and α uses ⟨√m⟩² = 0.95. Summed over the polar modes, α is 0.21, and with a mean phonon of 37 meV the length √(ħ/2mω) is 10.4 Å. The polaron is bound by 7.9 meV, and its mass is 0.94. By direction and band, the masses run from about 0.68 to 2.3 or more, so one mass stands for them only roughly. None of these numbers for the electrons counts as a value, since in r²SCAN another valley at the zone-boundary point k = (0, 0, 1), or a flat stretch of the band, lies within 0.05 eV of their edge, and the model leaves that out.", "Holes, at Γ: the conductivity mass is 1.4, and α uses ⟨√m⟩² = 2.0, over 3 bands. Summed over the polar modes, α is 0.31, and with a mean phonon of 37 meV the length √(ħ/2mω) is 7.2 Å. The polaron is bound by 11.5 meV, and its mass is 1.5. By direction and band, the masses run from about 0.41 to 13 or more, so one mass stands for them only roughly.", "Each band within 0.12 eV of an edge is calculated out to 0.4 Å⁻¹ from it, and interpolated smoothly between the calculated directions. The conductivity mass is from the carriers' mean squared speed in those bands, by Boltzmann's weights. Their kT is set to two fifths of the phonons' energy, so that a parabolic band's current would be carried at that energy.", "For the coupling and the range of masses, a band is taken as a parabola in each direction, which understates α and the polaron's mass where it flattens further out. Where it doesn't reach the phonons' energy, the parabola is fitted where it comes nearest to that, and is rough. In the coupling, a split-off band counts by its Boltzmann factor at 300 K, or is left out if it's over 0.04 eV away and flat in some direction. A polaron's mass is the conductivity mass times the factor that Feynman's whole solution gives for the ellipsoid that best fits its band.", "With so narrow a calculated gap, ε∞ and a light band's mass can be far off, and the polarons' values with them."]}, "run_times": {"this_property": ["r²SCAN DFPT Γ-point phonons, permittivity and Born charges with their ground state (12 atoms, 200 k-points, further k-points of its own for the field's response): 89 s on 16 vCPUs (AMD EPYC).", "r²SCAN single point with band energies, 4 runs (12 atoms, 147 k-points): from 25 s (bands at 7 k-points) to 48 s (bands at 49 k-points) on 4 vCPUs (Intel Xeon), summing to 2.2 min.", "r²SCAN single point with band energies (12 atoms, 147 k-points, bands at 169 k-points): 85 s on 4 vCPUs (Intel Xeon).", "Together these used 38 vCPU-minutes."]}}